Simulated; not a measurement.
{"formula": "Eu2Cu(SO4)2(OH)4", "space_group": "P2_1/c", "property": "magnetic ordering temperature, exchange couplings and magnons", "method": {"name": "r²SCAN+U (U = 3 eV on Cu and 5.4 eV on Eu) linear response, with a classical Monte Carlo", "program": "The DFT code and UppASD 6.0.2", "known_error": "Our tests had too few crystals with such spins to give its error."}, "notes": ["These values belong to the calculated collinear order, which may well not be the real one, and another order would have others.", "The spins are turned slightly, with all the electrons free to relax, and the energy is mapped on E = −Σ J e·e over pairs of unit vectors, so a positive J favours parallel spins.", "The response is on a k-mesh of 75 points, with 432 empty bands and a smearing of 0.05 eV.", "The Curie–Weiss temperature is much rougher than an ordering temperature, and can have the wrong sign where couplings compete.", "With a U the couplings and magnons may still be too strong. Classical spins order too low, which can hide that in the temperature.", "On Cu, r²SCAN's magnons are probably too high, as Sr₂CuO₂Cl₂'s are by over half.", "The remaining notes are on the crystal's structure and ground state.", "r²SCAN puts Eu's filled 4f levels too high, which narrows the gap of a compound of divalent Eu or closes it, and its volume can be 5% too small. It also binds trivalent Eu too weakly, by about 0.6 eV for each Eu atom beyond its usual error, in our test against measurement.", "Beside the open 4f shell of trivalent Ce, Eu or Yb, the gap in r²SCAN+U usually opens at the 4f levels, and was 4 to 8 times too narrow in our tests on five oxides.", "r²SCAN+U can choose the wrong magnetic order, or give one to a crystal that really has none."], "caution": "Some of these results are doubtful; see the notes after them.", "values": {"curie_temperature_K": null}, "structure": {"cell": {"a": 6.371, "b": 6.805, "c": 10.823, "beta": 98.44}, "sites": [["Eu", "4e", 0.0745, 0.006, 0.321], ["Cu", "2a", 0, 0, 0], ["H", "4e", 0.2415, 0.7144, 0.6197], ["H", "4e", 0.274, 0.6155, 0.3905], ["S", "4e", 0.3602, 0.1722, 0.6299], ["O", "4e", 0.0989, 0.6817, 0.6329], ["O", "4e", 0.1243, 0.651, 0.3758], ["O", "4e", 0.2029, 0.0518, 0.5436], ["O", "4e", 0.2496, 0.1982, 0.7424], ["O", "4e", 0.4004, 0.1416, 0.0725], ["O", "4e", 0.4478, 0.5555, 0.8348]], "relaxed_in": "r²SCAN+U (U = 3 eV on Cu)", "starting_structure": "a measured one from the Crystallography Open Database"}, "ground_state": {"method": "r²SCAN+U", "program": "dft", "energy_above_hull_meV_per_atom": 0, "magnetic_order": "ferromagnetic", "kind_of_order_is_decided_in_this_method": false}, "notes_on_the_results": {"notes": ["None of the figures below is given as a value, since its Eu has the moment of the trivalent ion, whose real orbital moment cancels its spin, so that the real crystal may lack the model's spins on Eu.", "In this calculation it is an insulator. Its spins are Eu 6.00 and Cu 0.98 μB, with what they induce around them.", "The chief couplings in meV, each with the first atom's number of such neighbours: Eu–Cu −0.04 (1 at 3.44 Å), +1.56 (1 at 3.94 Å), +1.36 (1 at 4.01 Å); Eu–Eu +0.07 (2 at 3.80 Å), +0.10 (1 at 4.12 Å), +0.01 (2 at 6.37 Å); Cu–Cu −0.76 (4 at 6.39 Å). They are chosen by strength, number and nearness, and the strongest left out is Cu–Cu −0.11 (2 at 6.81 Å).", "All of one atom's couplings add up to: Eu +3.10, Cu +2.45 meV. The model fades them out between 7 and 14 Å, and each sum is of the faded ones, though the chief couplings are given whole.", "Cooled in UppASD, the model ends in another collinear order, 1.0 meV per spin below this order. That gain is 41.0% of the cooled state's energy. In that state the Eu–Eu pairs at 3.80 Å that are parallel in this order have a mean cosine of −1.00, and the Cu–Cu pairs at 6.39 Å that are parallel in this order have a mean cosine of −1.00.", "In a classical Monte Carlo (UppASD) the cooled state orders at 11 K, against 23 K in mean field. That state isn't the collinear order that was calculated. Couplings from small turns may not hold so far from the calculated order, so they suggest only that turning some spins would lower it. In one direction its order has next to no stiffness, since its layers or chains are hardly coupled or since couplings cancel, and a lone layer or chain of such spins never quite orders. So the Monte Carlo's figure is only an estimate: the temperature at which the order spreads across the finite sample that was simulated, or across one of its layers. Whether and where the real crystal orders would depend on its anisotropy and on quantum fluctuations, which are left out. The Curie–Weiss temperature is +4.3 K for these classical spins.", "In our tests this response put near neighbours' couplings up to about 4 meV too far in favour of the order that it started from. With couplings as weak as these, that can decide whether the order is stable, and raise its temperature and its magnons' energies and speeds.", "With the same couplings, quantum spins that all had one S would have mean-field and Curie–Weiss temperatures (S + 1)/S times as large as these classical ones. But the model's moments differ in size, and if the real spins do too, no such factor holds.", "The remaining notes are on the crystal's structure and ground state.", "Its Eu has a moment of about 6 μB, which marks it as trivalent, or nearly so. The real trivalent ion has no moment in its ground state, since its orbital moment, which is left out here, cancels its spin. r²SCAN+U also puts its one empty majority-spin 4f level at or just above the Fermi level, which closes any real gap or makes it far too narrow.", "The magnetic order is undecided, since the lowest states are too close to rank with confidence."]}, "run_times": {"this_property": ["r²SCAN+U single point (42 atoms, 36 k-points, spin-polarised, light settings): 25 s on 16 vCPUs (AMD EPYC).", "r²SCAN+U single point with exchange couplings, with its SCF unconverged (42 atoms, 75 k-points, spin-polarised): 2.9 min on 32 vCPUs (AMD EPYC).", "r²SCAN+U single point with exchange couplings (42 atoms, 75 k-points, spin-polarised): 19 min on 32 vCPUs (AMD EPYC).", "UppASD, classical Heisenberg Monte Carlo temperature scan with the model's ground state (6 spins and 452 couplings per cell, supercells of some thousands of spins): 66 s on 16 vCPUs (AMD EPYC).", "Together these used 12 vCPU-hours."]}}